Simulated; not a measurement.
{"formula": "ZnSe2O5", "space_group": "C2/c", "property": "electric field gradients and quadrupole couplings", "method": {"name": "r²SCAN", "program": "dft", "known_error": "In our tests on 74 crystals, 83 quadrupole couplings of various elements lay typically 10% from the measured ones, and within 25% four times in five, though small ones can be far off."}, "notes": ["The gradients are for atoms at rest. Vzz is the tensor's principal value of largest size. A coupling is the size of eQVzz/h, for the isotope's tabulated quadrupole moment Q (Stone, IAEA, INDC(NDS)-0833, 2021). A site's number counts its element's sites in the structure's order.", "The remaining notes are on the crystal's structure and ground state.", "The gap in r²SCAN is typically 20 to 30% too narrow, by our tests."], "values": {"sites": {"Zn": {"Vzz_1e21_V_per_m2": -1.06, "asymmetry": 0.42, "Vzz_axis": "along c", "isotope": "67Zn", "quadrupole_coupling_size_MHz": 3.11, "highest_NQR_line_MHz": 0.905}, "Se": {"Vzz_1e21_V_per_m2": -37.5, "asymmetry": 0.48}, "O1": {"Vzz_1e21_V_per_m2": 16.2, "asymmetry": 0.59, "isotope": "17O", "quadrupole_coupling_size_MHz": 10.0, "highest_NQR_line_MHz": 2.84}, "O2": {"Vzz_1e21_V_per_m2": 13.7, "asymmetry": 0.32, "isotope": "17O", "quadrupole_coupling_size_MHz": 8.46, "highest_NQR_line_MHz": 2.49}, "O3": {"Vzz_1e21_V_per_m2": 13.8, "asymmetry": 0.43, "isotope": "17O", "quadrupole_coupling_size_MHz": 8.56, "highest_NQR_line_MHz": 2.48}}}, "structure": {"cell": {"a": 7.96, "b": 10.628, "c": 5.749, "beta": 118.08}, "sites": [["Zn", "4e", 0, 0.0795, 0.25], ["Se", "8f", 0.1524, 0.3566, 0.1242], ["O", "4e", 0, 0.4227, 0.25], ["O", "8f", 0.1481, 0.0663, 0.6627], ["O", "8f", 0.1908, 0.2091, 0.2336]], "relaxed_in": "r²SCAN", "starting_structure": "a guess, made by putting other elements into another crystal's structure, and relaxing or resizing it with learned potentials"}, "ground_state": {"method": "r²SCAN", "program": "dft", "energy_above_hull_meV_per_atom": 7, "magnetic_order": "none"}, "notes_on_the_results": {"notes": ["The remaining notes are on the crystal's structure and ground state.", "The crystal lies 7 meV per atom above another structure of this formula, one from the Materials Project in space group Pbcn."]}, "run_times": {"this_property": ["r²SCAN single point with electric field gradients (16 atoms, 180 k-points): 7 s on 16 vCPUs (AMD EPYC)."]}}